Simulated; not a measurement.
{"formula": "CeMg2Rh3", "space_group": "P-3m1", "property": "relaxed structure and formation energy", "method": {"name": "r²SCAN", "program": "dft", "known_error": "On alloys and other crystals with few anions or none in our tests, it missed measured formation enthalpies by 0.05 eV per atom and volumes by 1.5% on average. Its competing phases and elements may have used any of our builds. Put on one zero, their energies agreed within 0.13 meV per atom in nine of ten, but about one magnetic run in fifty ended in another state."}, "notes": ["A learned potential took the relaxation's first steps, and DFT finished it. No distortion of lower symmetry was looked for, except any that an order of spins or orbitals brings, so the crystal may be unstable against one.", "The hull is built from a list of measured and predicted phases of these elements, in the same method. Most of those were relaxed by a learned potential and then loosely by DFT, which in a few left the potential's cell as it was.", "In our tests the cohesive energies of 22 transition metals missed by 0.4 eV per atom on average, and a compound carries its elements' errors in proportion.", "The states at the Fermi level are averaged over about 0.1 eV.", "A label such as Rh1 counts that element's sites, in the structure's order.", "The formation energy is relative to fcc Ce, hcp Mg and fcc Rh.", "Our list of phases has no other structure of this formula, so none was compared.", "r²SCAN leaves the 4f electron of trivalent Ce at the Fermi level, which can make an insulator a metal. A partly filled 4f shell has several states in r²SCAN, and a calculation can end in one that is up to 0.1 eV per atom above the lowest."], "structure": {"cell": {"a": 4.593, "c": 5.518}, "sites": [["Ce", "1a", 0, 0, 0], ["Mg", "2d", "1/3", "2/3", 0.3531], ["Rh", "1b", 0, 0, 0.5], ["Rh", "2d", "1/3", "2/3", 0.8324]], "relaxed_in": "r²SCAN", "before_relaxation": {"source": "a calculated one from the Alexandria database", "space_group": "P-3m1", "cell": {"a": 4.621, "c": 5.558}, "sites": [["Ce", "1a", 0, 0, 0], ["Mg", "2d", "1/3", "2/3", 0.3506], ["Rh", "1b", 0, 0, 0.5], ["Rh", "2d", "1/3", "2/3", 0.8307]]}}, "values": {"formation_energy_eV_per_atom": -0.664, "energy_above_hull_meV_per_atom": 0, "cohesive_energy_eV_per_atom": 4.62, "band_gap_eV": 0.0, "states_at_fermi_level_per_eV_per_atom": 0.34, "unenhanced_sommerfeld_coefficient_mJ_per_K2_per_mol_of_atoms": 0.8, "density_g_per_cm3": 8.2, "volume_Å3_per_atom": 16.8, "magnetic_order": "none", "dimensions_of_bonding": 3, "is_polar": false, "nearest_neighbours_Å": {"Mg–Rh": 2.65, "Ce–Rh": 2.76}, "neighbours": {"Ce": "8 Rh (2 at 2.76 and 6 at 2.81 Å) and 6 Mg at 3.29 Å", "Mg": "8 Rh at 2.65 to 2.87 Å, 3 Mg at 3.11 Å and 3 Ce at 3.29 Å", "Rh1": "2 Ce at 2.76 Å, 6 Mg at 2.77 Å and 6 Rh at 3.22 Å", "Rh2": "5 Mg (1 at 2.65, 3 at 2.84 and 1 at 2.87 Å), 3 Ce at 2.81 Å and 6 Rh (3 at 3.22 and 3 at 3.23 Å)"}, "lowest_mixture_of_other_formulas": [{"formula": "CeMg3Rh4", "space_group": "R-3m", "share_of_atoms": 0.667, "formation_energy_eV_per_atom": -0.637, "structure_is_from": "Alexandria"}, {"formula": "CeMgRh2", "space_group": "P4/mmm", "share_of_atoms": 0.333, "formation_energy_eV_per_atom": -0.695, "structure_is_from": "Alexandria"}], "energy_above_that_mixture_meV_per_atom": -7}, "notes_on_the_results": {"notes": ["The relaxed crystal is itself among the listed phases, one from Alexandria.", "No lower state came from starting with parallel or opposed spins."]}, "run_times": {"relaxation_and_ground_state": ["The learned potential PET-MAD, first guess at the structure, which DFT may not use (6 atoms): 14 s on 4 vCPUs (Intel Xeon).", "r²SCAN single point, 11 runs: from 4 s (6 atoms, 100 k-points, spin-polarised) to 47 s (12 atoms, 224 k-points, spin-polarised, light settings) on 4 vCPUs, summing to 2.3 min.", "r²SCAN relaxation (6 atoms, 448 k-points, 5 steps): 8 s on 4 vCPUs (AMD EPYC 9R45).", "r²SCAN single point with band energies (6 atoms, 525 k-points, bands at 231 k-points): 16 s on 4 vCPUs (Intel Xeon 6975P-C).", "Together these used 12 vCPU-minutes."]}}